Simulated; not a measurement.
{"series": "β-hydride elimination, as the top layers change (reaction: B(C₂H₅)₂* → BH(C₂H₅)* + C₂H₄(g); crystal: Si; face: (001)-2×1; cover of the other sites: H; site: the two atoms of one dimer; other atom's group: H)", "what_changes": "the top layers", "about": "These values are gathered from the members' own records, and the series may have further members that aren't given here. A pair of members is compared in the methods that have both. The methods disagree on it if two put it in opposite orders, each by more than any stated margin, and it's otherwise too close to tell if one is within that margin. Signs are counted likewise. A percentage is null where the mean size is within the margin. Agreement between methods doesn't show that they're right.", "quantities": [{"quantity": "the largest rise on the whole way from the reactants to the products, any desorption included, in eV", "methods_and_checks": ["Plane-wave PAW DFT on slabs in VASP 6.6.1, with no zero-point terms. A learned potential proposed the structures, r²SCAN+rVV10 converged them, and any other method is a single point on those. Too few measurements were found to check this sort of step. Against 2 barriers to ethylene's leaving from ethyl groups on Si(001), with and without Ge, with zero-point terms added and the lowest of our mechanisms for each, r²SCAN+rVV10 was off by 0.06 eV on average (3% of their mean size), and too high in 1. On the same structures the error was 0.17 eV (9%) in HSE06-D3(BJ), 0.16 eV (8%) in rev-vdW-DF2, 0.59 eV (31%) in RPBE. Both references rest on desorption peaks with an assumed prefactor, and are uncertain by about 15%. These checks, and any counts of repeated searches, are from calculations in our DFT code, another code. On our DFT code's structures for 81 cases, VASP's barriers and energies differed from that code's by a mean 0.016 eV in r²SCAN+rVV10 (1.4% of their mean size), by 0.009 eV or less in HSE06-D3(BJ) and RPBE (under 1%), and by 0.031 eV in rev-vdW-DF2 (3%). In the 38 quickest of 64 cases that were repeated whole, r²SCAN+rVV10's values differed by a median 0.013 eV (1%). But three of those searches ended with another path or site, and had values up to fourfold, or 1.5 eV, apart. RPBE has no dispersion term, so can put a state that dispersion binds, as it does a large adsorbed molecule, far too high. The methods' agreement is therefore also counted without it. A value “on a cluster” is a hybrid's on the slab, corrected to the named method on a cluster that is cut from it, and so isn't independent of that hybrid's."], "members": [{"member": "the crystal's own, at the two atoms of one dimer (Si–B(C₂H₅)₂ and Si–H)", "note": "No saddle was found. Its own record lists a doubt.", "r²SCAN+rVV10": 1.71, "CCSD(T) on a cluster": 1.59, "HSE06-D3(BJ)": 1.77, "rev-vdW-DF2": 1.59, "RPBE": 1.12, "ωB97M-V on a cluster": 1.64}, {"member": "with its top layer of Ge, at the two atoms of one dimer (Ge–B(C₂H₅)₂ and Ge–H)", "note": "No saddle was found.", "r²SCAN+rVV10": 1.73, "CCSD(T) on a cluster": 1.6, "HSE06-D3(BJ)": 1.79, "rev-vdW-DF2": 1.6, "RPBE": 1.14, "ωB97M-V on a cluster": 1.66}], "agreement": {"margin": 0.03, "all methods but CCSD(T) on a cluster and RPBE and ωB97M-V on a cluster": {"on_each_member's_sign": {"agree": 2, "disagree": 0}, "on_each_pair's_order": {"agree": 0, "disagree": 0, "too_close_to_tell": 1}}, "all methods": {"on_each_member's_sign": {"agree": 2, "disagree": 0}, "on_each_pair's_order": {"agree": 0, "disagree": 0, "too_close_to_tell": 1}}, "HSE06-D3(BJ) against r²SCAN+rVV10": {"on_each_member's_sign": {"agree": 2, "disagree": 0}, "on_each_pair's_order": {"agree": 0, "disagree": 0, "too_close_to_tell": 1}, "mean_difference": 0.06, "mean_absolute_difference_as_percent_of_the_mean_size": 3.5, "mean_absolute_difference_in_changes_between_members_as_percent_of_their_mean_size": null}, "rev-vdW-DF2 against r²SCAN+rVV10": {"on_each_member's_sign": {"agree": 2, "disagree": 0}, "on_each_pair's_order": {"agree": 0, "disagree": 0, "too_close_to_tell": 1}, "mean_difference": -0.125, "mean_absolute_difference_as_percent_of_the_mean_size": 7.3, "mean_absolute_difference_in_changes_between_members_as_percent_of_their_mean_size": null}, "CCSD(T) on a cluster against r²SCAN+rVV10": {"on_each_member's_sign": {"agree": 2, "disagree": 0}, "on_each_pair's_order": {"agree": 0, "disagree": 0, "too_close_to_tell": 1}, "mean_difference": -0.125, "mean_absolute_difference_as_percent_of_the_mean_size": 7.3, "mean_absolute_difference_in_changes_between_members_as_percent_of_their_mean_size": null}, "RPBE against r²SCAN+rVV10": {"on_each_member's_sign": {"agree": 2, "disagree": 0}, "on_each_pair's_order": {"agree": 0, "disagree": 0, "too_close_to_tell": 1}, "mean_difference": -0.59, "mean_absolute_difference_as_percent_of_the_mean_size": 34.3, "mean_absolute_difference_in_changes_between_members_as_percent_of_their_mean_size": null}, "ωB97M-V on a cluster against r²SCAN+rVV10": {"on_each_member's_sign": {"agree": 2, "disagree": 0}, "on_each_pair's_order": {"agree": 0, "disagree": 0, "too_close_to_tell": 1}, "mean_difference": -0.07, "mean_absolute_difference_as_percent_of_the_mean_size": 4.1, "mean_absolute_difference_in_changes_between_members_as_percent_of_their_mean_size": null}}}, {"quantity": "the reaction energy, in eV", "methods_and_checks": ["Plane-wave PAW DFT on slabs in VASP 6.6.1, with no zero-point terms. A learned potential proposed the structures, r²SCAN+rVV10 converged them, and any other method is a single point on those. Too few measurements were found to check this sort of step. Against 2 barriers to ethylene's leaving from ethyl groups on Si(001), with and without Ge, with zero-point terms added and the lowest of our mechanisms for each, r²SCAN+rVV10 was off by 0.06 eV on average (3% of their mean size), and too high in 1. On the same structures the error was 0.17 eV (9%) in HSE06-D3(BJ), 0.16 eV (8%) in rev-vdW-DF2, 0.59 eV (31%) in RPBE. Both references rest on desorption peaks with an assumed prefactor, and are uncertain by about 15%. These checks, and any counts of repeated searches, are from calculations in our DFT code, another code. On our DFT code's structures for 81 cases, VASP's barriers and energies differed from that code's by a mean 0.016 eV in r²SCAN+rVV10 (1.4% of their mean size), by 0.009 eV or less in HSE06-D3(BJ) and RPBE (under 1%), and by 0.031 eV in rev-vdW-DF2 (3%). In the 38 quickest of 64 cases that were repeated whole, r²SCAN+rVV10's values differed by a median 0.013 eV (1%). But three of those searches ended with another path or site, and had values up to fourfold, or 1.5 eV, apart. RPBE has no dispersion term, so can put a state that dispersion binds, as it does a large adsorbed molecule, far too high. The methods' agreement is therefore also counted without it. A value “on a cluster” is a hybrid's on the slab, corrected to the named method on a cluster that is cut from it, and so isn't independent of that hybrid's."], "members": [{"member": "the crystal's own, at the two atoms of one dimer (Si–B(C₂H₅)₂ and Si–H)", "note": "Its own record lists a doubt.", "r²SCAN+rVV10": 1.71, "CCSD(T) on a cluster": 1.59, "HSE06-D3(BJ)": 1.77, "rev-vdW-DF2": 1.59, "RPBE": 1.12, "ωB97M-V on a cluster": 1.64}, {"member": "with its top layer of Ge, at the two atoms of one dimer (Ge–B(C₂H₅)₂ and Ge–H)", "r²SCAN+rVV10": 1.73, "CCSD(T) on a cluster": 1.6, "HSE06-D3(BJ)": 1.79, "rev-vdW-DF2": 1.6, "RPBE": 1.14, "ωB97M-V on a cluster": 1.66}], "agreement": {"margin": 0.03, "all methods but CCSD(T) on a cluster and RPBE and ωB97M-V on a cluster": {"on_each_member's_sign": {"agree": 2, "disagree": 0}, "on_each_pair's_order": {"agree": 0, "disagree": 0, "too_close_to_tell": 1}}, "all methods": {"on_each_member's_sign": {"agree": 2, "disagree": 0}, "on_each_pair's_order": {"agree": 0, "disagree": 0, "too_close_to_tell": 1}}, "HSE06-D3(BJ) against r²SCAN+rVV10": {"on_each_member's_sign": {"agree": 2, "disagree": 0}, "on_each_pair's_order": {"agree": 0, "disagree": 0, "too_close_to_tell": 1}, "mean_difference": 0.06, "mean_absolute_difference_as_percent_of_the_mean_size": 3.5, "mean_absolute_difference_in_changes_between_members_as_percent_of_their_mean_size": null}, "rev-vdW-DF2 against r²SCAN+rVV10": {"on_each_member's_sign": {"agree": 2, "disagree": 0}, "on_each_pair's_order": {"agree": 0, "disagree": 0, "too_close_to_tell": 1}, "mean_difference": -0.125, "mean_absolute_difference_as_percent_of_the_mean_size": 7.3, "mean_absolute_difference_in_changes_between_members_as_percent_of_their_mean_size": null}, "CCSD(T) on a cluster against r²SCAN+rVV10": {"on_each_member's_sign": {"agree": 2, "disagree": 0}, "on_each_pair's_order": {"agree": 0, "disagree": 0, "too_close_to_tell": 1}, "mean_difference": -0.125, "mean_absolute_difference_as_percent_of_the_mean_size": 7.3, "mean_absolute_difference_in_changes_between_members_as_percent_of_their_mean_size": null}, "RPBE against r²SCAN+rVV10": {"on_each_member's_sign": {"agree": 2, "disagree": 0}, "on_each_pair's_order": {"agree": 0, "disagree": 0, "too_close_to_tell": 1}, "mean_difference": -0.59, "mean_absolute_difference_as_percent_of_the_mean_size": 34.3, "mean_absolute_difference_in_changes_between_members_as_percent_of_their_mean_size": null}, "ωB97M-V on a cluster against r²SCAN+rVV10": {"on_each_member's_sign": {"agree": 2, "disagree": 0}, "on_each_pair's_order": {"agree": 0, "disagree": 0, "too_close_to_tell": 1}, "mean_difference": -0.07, "mean_absolute_difference_as_percent_of_the_mean_size": 4.1, "mean_absolute_difference_in_changes_between_members_as_percent_of_their_mean_size": null}}}]}